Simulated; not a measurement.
{"formula": "BaY2PdO5", "space_group": "P4/mbm", "property": "phonon spectrum", "method": {"name": "harmonic phonons by finite displacements in r²SCAN", "program": "The DFT code for the forces and phonopy 4.13 for the interpolation, with our own scripts for the force constants and sums", "known_error": "In our tests of r²SCAN on insulators without moments, the highest optical frequency at Γ, without any longitudinal shift, was typically 1.3% from the measured one (91 crystals) and the entropy at 298 K 1.2% (62), with nine in ten within about 6 and 4%, but one soft polar mode was 30% too low."}, "notes": ["The force constants are from frozen waves at 6 distinct wavevectors, on a superlattice that is at least 11 Å across.", "The LO–TO splitting is from Born charges and ε∞ found by perturbation theory with r²SCAN.", "The sums over the modes are given whether or not the crystal survives to each temperature, and leave out anharmonicity and thermal expansion.", "An instability between the calculated wavevectors could be missed, as could a weak one to a uniform strain.", "The Debye temperature is that of a Debye spectrum with the same mean frequency, and can lie far from the usual one, which rests on the sound waves.", "The dispersion's lines are in the reciprocal axes of the conventional cell, and run from Γ up to the wave that doubles the primitive cell. A point with * is interpolated, which is least sure for the lowest branches, and can make a real mode imaginary. At ζ = 0 the longitudinal modes have their shift for that direction.", "The remaining notes are on the crystal's structure and ground state.", "In our tests on compounds of Rh, Ir, Pd, Pt or Au with oxygen or a halogen, the gap in r²SCAN was typically 30 to 50% narrower than HSE06's, which may itself be too wide."], "structure": {"cell": {"a": 6.525, "c": 5.86}, "sites": [["Ba", "2a", 0, 0, 0], ["Y", "4h", 0.1736, 0.6736, 0.5], ["Pd", "2d", 0, 0.5, 0], ["O", "2b", 0, 0, 0.5], ["O", "8k", 0.3593, 0.8593, 0.2587]], "relaxed_in": "r²SCAN", "starting_structure": "a measured one from the Crystallography Open Database"}, "values": {"has_imaginary_modes": false, "highest_frequency_cm-1": 713, "optical_frequencies_at_gamma_cm-1": [88, 93, 94, 94, 94, 109, 109, 129, 129, 137, 139, 139, 146, 167, 167, 171, 175, 175, 193, 201, 211, 211, 226, 232, 232, 233, 243, 261, 261, 296, 308, 319, 319, 328, 346, 346, 368, 370, 370, 394, 405, 435, 435, 588, 597, 613, 613, 665, 665, 700, 712], "frequencies_at_zone_boundary_cm-1": {"X": [69, 69, 73, 73, 105, 105, 107, 107, 119, 119, 127, 127, 137, 137, 151, 151, 155, 155, 163, 163, 180, 180, 193, 193, 218, 218, 224, 224, 254, 254, 271, 271, 304, 304, 342, 342, 346, 346, 368, 368, 370, 370, 417, 417, 440, 440, 592, 592, 614, 614, 681, 681, 709, 709], "Z": [75, 75, 75, 88, 88, 93, 93, 93, 108, 109, 139, 139, 147, 147, 155, 169, 169, 174, 179, 179, 193, 197, 203, 208, 208, 210, 225, 229, 229, 265, 273, 273, 285, 299, 299, 305, 315, 336, 351, 351, 393, 396, 431, 435, 436, 436, 590, 590, 646, 668, 668, 670, 701, 708], "M": [76, 76, 86, 86, 111, 111, 114, 114, 116, 116, 118, 118, 120, 120, 138, 138, 149, 149, 153, 153, 180, 180, 195, 195, 219, 219, 226, 226, 237, 237, 274, 274, 320, 320, 340, 340, 360, 360, 370, 370, 371, 371, 384, 384, 469, 469, 592, 592, 613, 613, 666, 666, 712, 712], "A": [80, 80, 97, 97, 99, 99, 112, 112, 135, 135, 139, 139, 140, 140, 175, 175, 184, 184, 184, 184, 203, 203, 205, 205, 222, 222, 223, 223, 230, 230, 249, 249, 290, 290, 323, 323, 330, 330, 371, 371, 384, 384, 392, 392, 429, 429, 591, 591, 666, 666, 675, 675, 676, 676], "R": [82, 82, 85, 85, 93, 93, 114, 114, 128, 128, 144, 144, 149, 149, 159, 159, 170, 170, 177, 177, 195, 195, 201, 201, 218, 218, 227, 227, 259, 259, 269, 269, 289, 289, 293, 293, 326, 326, 382, 382, 394, 394, 399, 399, 429, 429, 591, 591, 658, 658, 679, 679, 683, 683]}, "dispersion_cm-1": {"(ζ, 0, 0)": {"ζ = 0": [0, 0, 0, 88, 93, 94, 94, 95, 109, 110, 129, 129, 137, 139, 146, 150, 167, 171, 175, 175, 188, 193, 201, 211, 212, 226, 232, 233, 243, 261, 261, 296, 301, 308, 319, 321, 328, 346, 367, 370, 370, 394, 405, 430, 435, 447, 588, 597, 613, 613, 665, 700, 704, 712], "ζ = 1/4*": [39, 42, 68, 84, 86, 97, 101, 104, 113, 122, 123, 127, 135, 138, 147, 148, 162, 167, 170, 174, 180, 184, 197, 206, 217, 219, 224, 242, 246, 253, 258, 288, 301, 311, 322, 331, 332, 360, 363, 369, 370, 384, 405, 429, 437, 444, 589, 595, 614, 614, 670, 693, 707, 711], "ζ = 1/2": [69, 69, 73, 73, 105, 105, 107, 107, 119, 119, 127, 127, 137, 137, 151, 151, 155, 155, 163, 163, 180, 180, 193, 193, 218, 218, 224, 224, 254, 254, 271, 271, 304, 304, 342, 342, 346, 346, 368, 368, 370, 370, 417, 417, 440, 440, 592, 592, 614, 614, 681, 681, 709, 709]}, "(ζ, ζ, 0)": {"ζ = 0": [0, 0, 0, 88, 93, 94, 94, 95, 109, 110, 129, 129, 137, 139, 146, 150, 167, 171, 175, 175, 188, 193, 201, 211, 212, 226, 232, 233, 243, 261, 261, 296, 301, 308, 319, 321, 328, 346, 367, 370, 370, 394, 405, 430, 435, 447, 588, 597, 613, 613, 665, 700, 704, 712], "ζ = 1/4*": [48, 53, 82, 87, 90, 99, 104, 104, 121, 122, 125, 132, 132, 138, 142, 147, 157, 163, 165, 169, 176, 180, 189, 194, 214, 214, 232, 237, 238, 252, 269, 275, 311, 312, 327, 341, 346, 358, 369, 371, 371, 377, 387, 417, 448, 458, 590, 594, 613, 614, 666, 685, 709, 713], "ζ = 1/2": [76, 76, 86, 86, 111, 111, 114, 114, 116, 116, 118, 118, 120, 120, 138, 138, 149, 149, 153, 153, 180, 180, 195, 195, 219, 219, 226, 226, 237, 237, 274, 274, 320, 320, 340, 340, 360, 360, 370, 370, 371, 371, 384, 384, 469, 469, 592, 592, 613, 613, 666, 666, 712, 712]}, "(0, 0, ζ)": {"ζ = 0": [0, 0, 0, 88, 93, 94, 94, 109, 109, 125, 129, 129, 137, 139, 139, 146, 167, 167, 171, 175, 175, 193, 201, 211, 211, 231, 232, 232, 233, 243, 261, 261, 296, 319, 319, 328, 340, 346, 346, 370, 370, 394, 405, 422, 435, 435, 588, 613, 613, 665, 665, 700, 710, 712], "ζ = 1/4*": [45, 45, 82, 86, 92, 92, 93, 105, 105, 122, 134, 134, 135, 152, 153, 153, 157, 157, 182, 182, 183, 200, 204, 208, 208, 214, 218, 218, 233, 258, 281, 281, 289, 306, 306, 320, 322, 348, 348, 351, 384, 394, 420, 429, 435, 435, 601, 601, 609, 668, 668, 698, 701, 709], "ζ = 1/2": [75, 75, 75, 88, 88, 93, 93, 93, 108, 109, 139, 139, 147, 147, 155, 169, 169, 174, 179, 179, 193, 197, 203, 208, 208, 210, 225, 229, 229, 265, 273, 273, 285, 299, 299, 305, 315, 336, 351, 351, 393, 396, 431, 435, 436, 436, 590, 590, 646, 668, 668, 670, 701, 708]}}, "density_of_states": {"bin_width_cm-1": 40, "percent_of_modes": [0, 4, 12, 14, 12, 10, 7, 5, 6, 8, 5, 1, 0, 0, 3, 3, 4, 5]}, "mean_frequency_cm-1": 287, "mean_frequency_by_element_cm-1": {"Ba": 100, "Y": 185, "Pd": 214, "O": 380}, "debye_temperature_of_the_mean_frequency_K": 551, "widest_gap_cm-1": 119, "branch_groups": [{"branches": 46, "range_cm-1": [0, 469], "kinetic_energy_percent": {"O": 49, "Y": 26, "Ba": 13, "Pd": 12}}, {"branches": 8, "range_cm-1": [588, 713], "kinetic_energy_percent": {"O": 94}}], "zero_point_energy_meV_per_atom": 53.4, "vibrational_free_energy_meV_per_atom": {"50 K": 53, "100 K": 51, "200 K": 39, "298 K": 18, "600 K": -85, "1000 K": -278}, "vibrational_entropy_J_per_K_mol_atoms": {"50 K": 1.7, "100 K": 6.7, "200 K": 16.6, "298 K": 24.3, "600 K": 39.9, "1000 K": 52.3}, "isochoric_heat_capacity_J_per_K_mol_atoms": {"50 K": 4.2, "100 K": 10.6, "200 K": 17.6, "298 K": 20.7, "600 K": 23.7, "1000 K": 24.5}, "isochoric_specific_heat_at_298_K_J_per_g_K": 0.372, "mean_on_site_force_constant_N_per_m": {"Ba": 94, "Y": 212, "Pd": 403, "O": 167}, "rms_displacement_along_one_axis_at_298_K_Å": {"Ba": 0.083, "Y": 0.066, "Pd": 0.059, "O": 0.091}, "rms_displacement_along_one_axis_at_0_K_Å": {"Ba": 0.037, "Y": 0.035, "Pd": 0.031, "O": 0.06}, "rms_displacement_by_axis_at_298_K_Å": {"Ba": {"c": 0.09, "perpendicular to c": 0.079}, "Y": {"c": 0.067, "perpendicular to c": 0.066}, "Pd": {"c": 0.051, "perpendicular to c": 0.062}, "O": {"c": 0.086, "perpendicular to c": 0.093}}}, "ground_state": {"method": "r²SCAN", "program": "dft", "energy_above_hull_meV_per_atom": 5, "magnetic_order": "none"}, "notes_on_the_results": {"notes": ["The optical frequencies at Γ are without the shift of the longitudinal modes, which takes none above the highest.", "The zone's boundary is listed only where a wave doubles the cell. The softest mode there has 64% of its kinetic energy on Ba and 22% on Y, and moves the atoms mostly along c. Ba moves furthest."]}, "run_times": {"this_property": ["r²SCAN single point, 13 runs (18 atoms, 64 k-points): 22 to 39 s each on 4 vCPUs (AMD EPYC), summing to 7.0 min.", "r²SCAN single point, 30 runs (36 atoms, 32 k-points): 18 to 32 s each on 16 vCPUs (AMD EPYC), summing to 12 min.", "r²SCAN DFPT permittivity and Born charges with their ground state (18 atoms, 54 k-points, further k-points of its own for the field's response): 13 s on 16 vCPUs (AMD EPYC).", "phonopy, phonon spectrum and thermal properties from given force constants (18 atoms): 3 s on 4 vCPUs (AMD EPYC).", "phonopy, phonon density of states from given force constants (18 atoms): 3 s on 4 vCPUs (AMD EPYC).", "phonopy, phonon dispersion from given force constants (18 atoms): 2 s on 4 vCPUs (AMD EPYC).", "Together these used 3.7 vCPU-hours."]}}